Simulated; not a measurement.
{"formula": "Ti2Mn2Ir2GaSi", "space_group": "P-4m2", "property": "Mössbauer parameters", "of": {"nucleus": "193Ir"}, "method": {"name": "r²SCAN", "program": "our DFT code", "known_error": "In our tests its isomer shifts missed 7 measured ones by 0.12 mm/s on average, of a range of 2.5, but none was in an alloy."}, "notes": ["The parameters are for atoms at rest. They are calculated with harder PAW data than usual. Velocities are for the γ ray of 73 keV. The splitting has the sign of eQVzz, for the ground level's tabulated quadrupole moment Q of +751 mb (Stone, IAEA, INDC(NDS)-0833, 2021).", "The hyperfine field rests on the calculated magnetic order, leaves out its orbital and dipolar parts, which can be as large, and isn't given as a value. It has hardly been tested at this nucleus, and may be several times off.", "The isomer shift is against Ir metal, from the density at the nucleus by a straight line that is fitted to the measured shifts of 7 sites. So few sites make the known error itself unsure, and five of them are complex ions, which we calculated in salts of our own choice. We have compared this nucleus's splitting with measurement in only one oxide, where they agreed.", "Spin–orbit coupling is left out, which can move the gradients at and beside Ir. In our tests it moved some heavy elements' by next to nothing, and Bi's in Bi₂Se₃ by over half.", "The gradients are those of the magnetic state, whose order, uneven filling of the orbitals or slight distortion can give a site a gradient or an asymmetry that the structure's symmetry forbids.", "In our repeats, our DFT code's and VASP's largest splittings of this nucleus differed by over a quarter in 8 of 34 crystals.", "A range runs over a site's atoms, which the magnetic state makes differ.", "The remaining notes are on the crystal's structure and ground state.", "r²SCAN can give a metal moments that are too large, or that the real one lacks, and can choose the wrong order."], "caution": "The crystal's structure or ground state is in some doubt; see the notes after the results.", "structure": {"cell": {"a": 4.194, "c": 6.001}, "sites": [["Ti", "1a", 0, 0, 0], ["Ti", "1c", 0.5, 0.5, 0.5], ["Mn", "2g", 0, 0.5, 0.2548], ["Ir", "2g", 0, 0.5, 0.7428], ["Ga", "1b", 0.5, 0.5, 0], ["Si", "1d", 0, 0, 0.5]], "relaxed_in": "r²SCAN", "starting_structure": "a calculated one from the Open Quantum Materials Database"}, "values": {"sites": {"Ir": {"isomer_shift_mm_per_s": {"from": 0.44, "to": 0.75}, "contact_hyperfine_field_T": null}}}, "ground_state": {"method": "r²SCAN", "program": "our DFT code", "energy_above_hull_meV_per_atom": 100, "magnetic_order": "antiferromagnetic"}, "notes_on_the_results": {"notes": ["At Ir the calculation gives a contact hyperfine field of size 7.6 to 30.8 T.", "By Löwdin's projections, Ir's d orbitals hold 8.00 electrons, and dxy + dx²−y² − (dxz + dyz)/2 − dz² is −0.01, with z along the axis of Vzz. These counts move charge from anions to cations, so they compare only between sites with like neighbours, and to about 0.03 electron. A positive imbalance makes Vzz more positive, but uneven p orbitals, which aren't counted, often outweigh it.", "The remaining notes are on the crystal's structure and ground state.", "In its magnetic order, a distortion shifts atoms by up to 0.10 Å, which is averaged out in the structure that is given."]}, "run_times": {"this_property": ["Our DFT code, r²SCAN single point with electric field gradients, 2 runs (32 atoms, spin-polarised, 800 eV cutoff): 25 min (140 k-points) and 88 min (216 k-points) on 16 vCPUs (AMD EPYC).", "Our DFT code, r²SCAN single point (32 atoms, 216 k-points, spin-polarised): 9.5 min on 16 vCPUs (AMD EPYC).", "Together these used 33 vCPU-hours."]}}